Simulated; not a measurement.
{"formula": "LaPd2Sn2", "space_group": "P4/nmm", "property": "relaxed structure and formation energy", "method": {"name": "r²SCAN", "program": "dft", "known_error": "On alloys and other crystals with few anions or none in our tests, it missed measured formation enthalpies by 0.05 eV per atom and volumes by 1.5% on average. Its competing phases and elements may have used any of our builds. Put on one zero, their energies agreed within 0.13 meV per atom in nine of ten, but about one magnetic run in fifty ended in another state."}, "notes": ["A learned potential took the relaxation's first steps, and DFT finished it. No distortion of lower symmetry was looked for, except any that an order of spins or orbitals brings, so the crystal may be unstable against one.", "The values with spin–orbit coupling rest on a further run, with no atom moved. All the others leave it out.", "The hull is built from a list of measured and predicted phases of these elements, in the same method. Most of those were relaxed by a learned potential and then loosely by DFT, which in a few left the potential's cell as it was.", "In our tests the cohesive energies of 22 transition metals missed by 0.4 eV per atom on average, and a compound carries its elements' errors in proportion.", "The states at the Fermi level are averaged over about 0.1 eV.", "A label such as Pd1 counts that element's sites, in the structure's order.", "The formation energy is relative to double hcp La, fcc Pd (ferromagnetic in r²SCAN, unlike the real metal; the moments lower that metal by about 10 meV per Pd atom) and grey Sn.", "r²SCAN puts grey tin, the reference for Sn, about 0.1 eV per atom too far below white tin, the metal (against the real difference in Mehl et al., arXiv:2010.07168). So a metal's formation energy can be about 0.1 eV too high for each Sn atom, as our fit to measured intermetallics also finds, with a wide scatter. That changes its energy above the hull only where elemental Sn is a competing phase."], "caution": "Some of these results are doubtful; see the notes after them.", "values": {"formation_energy_eV_per_atom": -0.863, "energy_above_hull_meV_per_atom": 0, "cohesive_energy_eV_per_atom": 4.59, "band_gap_eV": 0.0, "states_at_fermi_level_per_eV_per_atom": 0.53, "unenhanced_sommerfeld_coefficient_mJ_per_K2_per_mol_of_atoms": 1.25, "density_g_per_cm3": 8.59, "volume_Å3_per_atom": 22.77, "magnetic_order": "none", "formation_energy_with_spin_orbit_eV_per_atom": -0.86, "band_gap_with_spin_orbit_eV": 0.0, "states_at_fermi_level_with_spin_orbit_per_eV_per_atom": 0.53, "dimensions_of_bonding": 3, "is_polar": false, "nearest_neighbours_Å": {"Pd–Sn": 2.62, "La–Pd": 3.48}, "neighbours": {"La": "8 Pd (4 at 3.48 and 4 at 3.54 Å) and 8 Sn (4 at 3.51 and 4 at 3.57 Å) [1 more Sn at 3.93 Å]", "Pd1": "4 Sn at 2.67 Å, 4 Pd at 3.27 Å and 4 La at 3.48 Å", "Pd2": "5 Sn (1 at 2.62 and 4 at 2.69 Å) and 4 La at 3.54 Å", "Sn1": "4 Pd at 2.69 Å, 4 Sn at 3.27 Å and 4 La at 3.57 Å [distorted cuboctahedron]", "Sn2": "5 Pd (1 at 2.62 and 4 at 2.67 Å) and 4 La at 3.51 Å [1 more La at 3.93 Å]"}, "lowest_mixture_of_other_formulas": [{"formula": "La3Pd4Sn6", "space_group": "Pnma", "share_of_atoms": 0.52, "formation_energy_eV_per_atom": -0.867, "structure_is_from": "the Materials Project"}, {"formula": "LaPd3Sn2", "space_group": "Pnma", "share_of_atoms": 0.48, "formation_energy_eV_per_atom": -0.813, "structure_is_by_analogy": true}], "energy_above_that_mixture_meV_per_atom": -22}, "structure": {"origin_choice": 2, "cell": {"a": 4.626, "c": 10.638}, "sites": [["La", "2c", 0.25, 0.25, 0.244], ["Pd", "2a", 0.75, 0.25, 0], ["Pd", "2c", 0.25, 0.25, 0.6289], ["Sn", "2b", 0.75, 0.25, 0.5], ["Sn", "2c", 0.25, 0.25, 0.875]], "relaxed_in": "r²SCAN", "before_relaxation": {"source": "a calculated one from the Open Quantum Materials Database", "space_group": "P4/nmm", "origin_choice": 2, "cell": {"a": 4.633, "c": 10.684}, "sites": [["La", "2c", 0.25, 0.25, 0.2428], ["Pd", "2a", 0.75, 0.25, 0], ["Pd", "2c", 0.25, 0.25, 0.6291], ["Sn", "2b", 0.75, 0.25, 0.5], ["Sn", "2c", 0.25, 0.25, 0.8731]]}}, "notes_on_the_results": {"notes": ["Learned potentials relaxed some other structures of this formula and put them higher, and DFT didn't calculate them, so one may still be lower. The nearest is in space group I4/mmm, and is estimated to lie about 40 meV per atom higher.", "The relaxed crystal is itself among the listed phases, one built by analogy with a form of CePd₂Sn₂.", "No lower state came from starting with parallel or opposed spins."]}, "run_times": {"relaxation_and_ground_state": ["The learned potential PET-MAD, first guess at the structure, which DFT may not use (10 atoms): 12 s on 4 vCPUs (AMD EPYC).", "r²SCAN single point, 9 runs: from 10 s (10 atoms, 144 k-points, light settings) to 33 s (20 atoms, 72 k-points, spin-polarised, light settings) on 4 vCPUs (AMD EPYC), summing to 3.0 min.", "r²SCAN single point, 2 runs (20 atoms, 72 k-points, spin-polarised, light settings): 18 to 23 s each on 16 vCPUs (AMD EPYC).", "r²SCAN relaxation, 2 runs (10 atoms): 9 s (192 k-points, 5 steps) and 13 s (384 k-points, 4 steps) on 16 vCPUs (AMD EPYC).", "r²SCAN single point with band energies (10 atoms, 196 k-points, bands at 121 k-points): 11 s on 16 vCPUs (AMD EPYC).", "r²SCAN single point with density of states (10 atoms, 147 k-points, 1,176-point k-mesh for the density of states): 8 s on 16 vCPUs (AMD EPYC).", "r²SCAN+SOC single point with density of states (10 atoms, 147 k-points, 1,176-point k-mesh for the density of states): 29 s on 16 vCPUs (AMD EPYC).", "Together these used 42 vCPU-minutes."]}}